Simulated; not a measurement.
{"formula": "Ba2AuZn3Sn4", "space_group": "P-4m2", "property": "plasma frequency and Fermi velocity", "method": {"name": "r²SCAN", "program": "The DFT code and BoltzTraP2 26.3.1", "known_error": "In our tests on 28 metals, its plasma frequencies missed the measured ones by 13% in the median and were mostly too high, most of all in the magnets Fe and FeSn, at 1.7 and 2.6 times the measured."}, "notes": ["The sums over the Fermi surface are at 300 K, without spin–orbit coupling. The plasma frequency is Drude's, unscreened. All electrons are taken to have one mean free path λ, which isn't calculated. Correlations that make electrons heavier are left out."], "caution": "Some of these results are doubtful; see the notes after them.", "structure": {"cell": {"a": 4.787, "c": 11.237}, "sites": [["Ba", "2g", 0, 0.5, 0.242], ["Au", "1a", 0, 0, 0], ["Zn", "1b", 0.5, 0.5, 0], ["Zn", "2g", 0, 0.5, 0.6341], ["Sn", "1c", 0.5, 0.5, 0.5], ["Sn", "1d", 0, 0, 0.5], ["Sn", "2g", 0, 0.5, 0.8729]], "relaxed_in": "r²SCAN", "starting_structure": "a calculated one from the Alexandria database"}, "values": {"plasma_frequency_eV": 3.91, "rms_fermi_velocity_1e5_m_per_s": 7.28, "resistivity_times_mean_free_path_1e-16_ohm_m2": 24.7, "lowest_plasma_frequency_eV": 3.14, "highest_plasma_frequency_eV": 4.24, "resistivity_times_mean_free_path_along_best_axis_1e-16_ohm_m2": 21.1, "resistivity_times_mean_free_path_along_worst_axis_1e-16_ohm_m2": 37.3}, "ground_state": {"method": "r²SCAN", "program": "dft", "energy_above_hull_meV_per_atom": 16, "magnetic_order": "none"}, "notes_on_the_results": {"notes": ["The plasma frequency is 4.24 eV in the ab plane and 3.14 along c, with a root mean square of 3.91. On their own k-mesh, these sums have 0.28 states per eV and atom at the Fermi level.", "The resistivity times λ is 21.1 × 10⁻¹⁶ Ω m² in the ab plane and 37.3 along c, with a harmonic mean of 24.7.", "A check of the slopes at some points suggests that the interpolation makes the plasma frequency about 4% too low."]}, "run_times": {"this_property": ["r²SCAN single point with band energies (10 atoms, 192 k-points, bands at 40 k-points): 31 s on 4 vCPUs (AMD EPYC).", "r²SCAN single point with band energies, 17 runs (10 atoms, 192 k-points): from 13 s (bands at 92 k-points) to 93 s (bands at 1,949 k-points) on 16 vCPUs (AMD EPYC), summing to 15 min.", "BoltzTraP2, band interpolation and Boltzmann transport, 5 runs (10 atoms, 6 bands): from 4 s (40 irreducible k-points) to 17 s (1,350 irreducible k-points) on 4 vCPUs (AMD EPYC), summing to 44 s.", "BoltzTraP2, band interpolation and Boltzmann transport, 2 runs (10 atoms, 6 bands): 75 s (3,570 irreducible k-points) and 7.9 min (9,744 irreducible k-points) on 32 vCPUs.", "Together these used 9.1 vCPU-hours."]}}